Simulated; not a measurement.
{"formula": "CaPd2In", "space_group": "P6_3/mmc", "property": "plasma frequency and Fermi velocity", "method": {"name": "r²SCAN", "program": "The DFT code and BoltzTraP2 26.3.1", "known_error": "In our tests on 28 metals, its plasma frequencies missed the measured ones by 13% in the median and were mostly too high, most of all in the magnets Fe and FeSn, at 1.7 and 2.6 times the measured."}, "notes": ["BoltzTraP2 interpolated the bands from 264 irreducible k-points. The sums over the Fermi surface are at 300 K, without spin–orbit coupling. The plasma frequency is Drude's, unscreened. All electrons are taken to have one mean free path λ, which isn't calculated. Correlations that make electrons heavier are left out."], "caution": "The crystal's structure or ground state is in some doubt; see the notes after the results.", "values": {"plasma_frequency_eV": 5.82, "rms_fermi_velocity_1e5_m_per_s": 7.97, "resistivity_times_mean_free_path_1e-16_ohm_m2": 12.2, "lowest_plasma_frequency_eV": 4.47, "highest_plasma_frequency_eV": 6.39, "resistivity_times_mean_free_path_along_best_axis_1e-16_ohm_m2": 10.3, "resistivity_times_mean_free_path_along_worst_axis_1e-16_ohm_m2": 19.3}, "structure": {"cell": {"a": 4.581, "c": 9.104}, "sites": [["Ca", "2c", "1/3", "2/3", 0.25], ["Pd", "4f", "1/3", "2/3", 0.5773], ["In", "2a", 0, 0, 0]], "relaxed_in": "r²SCAN", "starting_structure": "a calculated one from the Open Quantum Materials Database"}, "ground_state": {"method": "r²SCAN", "program": "dft", "energy_above_hull_meV_per_atom": 10, "magnetic_order": "none"}, "notes_on_the_results": {"notes": ["The plasma frequency is 6.39 eV in the ab plane and 4.47 along c, with a root mean square of 5.82. On their own k-mesh, these sums have 0.42 states per eV and atom at the Fermi level.", "The resistivity times λ is 10.3 × 10⁻¹⁶ Ω m² in the ab plane and 19.3 along c, with a harmonic mean of 12.2.", "The remaining notes are on the crystal's structure and ground state.", "Learned potentials relaxed some other structures of this formula and put them higher, and DFT didn't calculate them, so one may still be lower."]}, "run_times": {"this_property": ["r²SCAN single point with band energies, 2 runs (8 atoms, 405 k-points): 12 s (bands at 42 k-points) and 19 s (bands at 120 k-points) on 4 vCPUs (AMD EPYC).", "r²SCAN single point with band energies, 3 runs (8 atoms, 405 k-points): from 12 s (bands at 264 k-points) to 17 s (bands at 320 k-points) on 16 vCPUs (AMD EPYC), summing to 44 s.", "BoltzTraP2, band interpolation and Boltzmann transport, 3 runs (8 atoms, 5 bands): from 15 s (264 irreducible k-points) to 18 s (120 irreducible k-points) on 4 vCPUs (AMD EPYC), summing to 50 s.", "Together these used 17 vCPU-minutes."]}}